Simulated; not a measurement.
{"formula": "W3Mn8Al", "space_group": "P3m1", "property": "plasma frequency and Fermi velocity", "method": {"name": "r²SCAN", "program": "The DFT code and BoltzTraP2 26.3.1", "known_error": "In our tests on 28 metals, its plasma frequencies missed the measured ones by 13% in the median and were mostly too high, most of all in the magnets Fe and FeSn, at 1.7 and 2.6 times the measured."}, "notes": ["BoltzTraP2 interpolated the bands from 1330 irreducible k-points. The sums over the Fermi surface are at 300 K, without spin–orbit coupling, averaged over magnetic domains. The plasma frequency is Drude's, unscreened. All electrons are taken to have one mean free path λ, which isn't calculated. Correlations that make electrons heavier are left out.", "These are the figures of the magnetic order that is given, and can change much with that order.", "The remaining notes are on the crystal's structure and ground state.", "A non-collinear magnetic order, of which none was calculated, may be lower.", "r²SCAN can give a metal moments that are too large, or that the real one lacks, and can choose the wrong order."], "caution": "The crystal's structure or ground state is in some doubt; see the notes after the results.", "structure": {"cell": {"a": 4.841, "c": 7.777}, "sites": [["W", "1a", 0, 0, 0], ["W", "1a", 0, 0, 0.3548], ["W", "1b", "1/3", "2/3", 0.4871], ["Mn", "1c", "2/3", "1/3", 0.4195], ["Mn", "1c", "2/3", "1/3", 0.9197], ["Mn", "3d", 0.4941, 0.5059, 0.1705], ["Mn", "3d", 0.8397, 0.1603, 0.6728], ["Al", "1b", "1/3", "2/3", 0.8545]], "relaxed_in": "r²SCAN", "starting_structure": "a calculated one, made by putting other elements into a structure from the Materials Project or the Crystallography Open Database and relaxing it with the learned potential PET-OMat"}, "values": {"plasma_frequency_eV": 1.47, "rms_fermi_velocity_1e5_m_per_s": 1.18, "resistivity_times_mean_free_path_1e-16_ohm_m2": 28.6, "lowest_plasma_frequency_eV": 1.3, "highest_plasma_frequency_eV": 1.56, "resistivity_times_mean_free_path_along_best_axis_1e-16_ohm_m2": 25.8, "resistivity_times_mean_free_path_along_worst_axis_1e-16_ohm_m2": 36.6}, "ground_state": {"method": "r²SCAN", "program": "dft", "energy_above_hull_meV_per_atom": 126, "magnetic_order": "antiferromagnetic"}, "notes_on_the_results": {"notes": ["The plasma frequency is 1.56 eV in the ab plane and 1.30 along c, with a root mean square of 1.47. On their own k-mesh, these sums have 0.78 states per eV and atom at the Fermi level.", "The resistivity times λ is 25.8 × 10⁻¹⁶ Ω m² in the ab plane and 36.6 along c, with a harmonic mean of 28.6.", "The remaining notes are on the crystal's structure and ground state.", "In its magnetic order, a distortion strains the crystal by up to 0.7% and shifts atoms by up to 0.07 Å, which is averaged out in the structure that is given."]}, "run_times": {"this_property": ["r²SCAN single point with band energies, 15 runs (24 atoms, 294 k-points, spin-polarised): from 94 s (bands at 72 k-points) to 4.2 min (bands at 266 k-points) on 16 vCPUs (AMD EPYC), summing to 44 min.", "BoltzTraP2, band interpolation and Boltzmann transport, 4 runs (24 atoms, 24 bands): from 5 s (72 irreducible k-points) to 12 s (1,330 irreducible k-points) on 4 vCPUs (Intel Xeon), summing to 31 s.", "Together these used 12 vCPU-hours."]}}